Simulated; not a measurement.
{"formula": "Ti5TaSn2", "space_group": "P-4m2", "property": "Mössbauer parameters", "of": {"nucleus": "119Sn"}, "method": {"name": "r²SCAN", "program": "dft", "known_error": "In our tests its isomer shifts missed 27 measured ones by 0.12 mm/s on average, and its splittings were typically a quarter off, and too large for tin(II)."}, "notes": ["The parameters are for atoms at rest. Velocities are for the γ ray of 23.87 keV. The splitting has the sign of eQVzz, for the excited level's tabulated quadrupole moment Q of −132 mb (Stone, IAEA, INDC(NDS)-0833, 2021).", "The hyperfine field rests on the calculated magnetic order, leaves out its orbital and dipolar parts, and isn't given as a value. At Sb in Pd₂MnSb it was 15% too large (Phys. Rev. C 13, OSTI 7362589).", "The isomer shift is against CaSnO₃ or SnO₂, from the density at the nucleus by a straight line that is fitted to the measured shifts of 27 sites. How well it ranks similar crystals hasn't been tested.", "Spin–orbit coupling is left out, which can move the gradients at and beside Ta and Sn. In our tests it moved some heavy elements' by next to nothing, and Bi's in Bi₂Se₃ by over half.", "The gradients are those of the magnetic state, whose order, uneven filling of the orbitals or slight distortion can give a site a gradient or an asymmetry that the structure's symmetry forbids.", "The remaining notes are on the crystal's structure and ground state.", "r²SCAN can give a metal moments that are too large, or that the real one lacks, and can choose the wrong order."], "values": {"sites": {"Sn": {"isomer_shift_mm_per_s": 1.46, "quadrupole_splitting_mm_per_s": -0.08, "Vzz_1e21_V_per_m2": 0.87, "asymmetry": 0.72, "Vzz_axis": "at right angles to c", "contact_hyperfine_field_T": null}}}, "structure": {"cell": {"a": 5.268, "c": 5.248}, "sites": [["Ti", "1a", 0, 0, 0], ["Ti", "4k", 0.2484, 0.5, 0.2605], ["Ta", "1d", 0, 0, 0.5], ["Sn", "2g", 0, 0.5, 0.7559]], "relaxed_in": "r²SCAN", "starting_structure": "a calculated one from the Open Quantum Materials Database"}, "ground_state": {"method": "r²SCAN", "program": "dft", "energy_above_hull_meV_per_atom": 36, "magnetic_order": "ferromagnetic"}, "notes_on_the_results": {"notes": ["At Sn the calculation gives a contact hyperfine field of −28.1 T, counted as positive along the crystal's net spin moment.", "By Löwdin's projections, Sn's valence shell holds 1.34 s and 3.42 p electrons, of which the p orbital along the axis of Vzz holds 1.14 electrons, and the two across it 1.14 each on average. These counts move charge from anions to cations, so they compare only between sites with like neighbours, and to about 0.03 electron. In our tests an imbalance of under 0.2 electron followed the gradient poorly. In a few test crystals an s electron was worth about +3.6 mm/s of shift, and a p electron −0.4."]}, "run_times": {"this_property": ["r²SCAN single point with electric field gradients, 2 runs (8 atoms, spin-polarised): 69 s (1,296 k-points) and 2.3 min (2,662 k-points) on 16 vCPUs (AMD EPYC).", "r²SCAN single point (8 atoms, 600 k-points, spin-polarised): 2.3 min on 4 vCPUs (AMD EPYC).", "Together these used 64 vCPU-minutes."]}}